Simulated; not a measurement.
{"formula": "Ba3CuFe2O9", "space_group": "P-3m1", "property": "magnetic ground state among collinear orders", "method": {"name": "r²SCAN+U (U = 2.5 eV on Fe)", "program": "dft", "known_error": "On oxides and halides with a U in our tests, it told rightly whether a magnet has a net moment or is an antiferromagnet in 158 of 184, missed measured ordered moments by 0.3 μB on average, and gave an order to 10 of 11 that really have none. Its competing phases and elements may have used any of our builds. Put on one zero, their energies agreed within 0.13 meV per atom in nine of ten, but about one magnetic run in fifty ended in another state."}, "notes": ["The moments are spins alone, and a site's is that within a sphere whose radius is about 0.4 of its atom's shortest bond.", "A label such as O2 counts that element's sites, in the structure's order.", "r²SCAN binds monovalent Cu in oxides too weakly against divalent Cu and the metal, by about 0.1 eV for each Cu atom in our test against measurement. So it makes Cu₂O unstable against CuO and Cu, though the real one is stable."], "caution": "Some of these results are doubtful; see the notes after them.", "structure": {"cell": {"a": 5.596, "c": 6.843}, "sites": [["Ba", "1a", 0, 0, 0], ["Ba", "2d", "1/3", "2/3", 0.3344], ["Cu", "1b", 0, 0, 0.5], ["Fe", "2d", "1/3", "2/3", 0.8298], ["O", "3e", 0.5, 0, 0], ["O", "6i", 0.1693, 0.8307, 0.6719]], "relaxed_in": "r²SCAN+U (U = 2.5 eV on Fe)", "starting_structure": "a calculated one from the Alexandria database"}, "values": {"magnetic_order": "antiferromagnetic", "kind_of_order_is_decided_in_this_method": true, "net_moment_μB_per_formula_unit": 0.0, "site_moments_μB": {"Fe": [3.4, -3.4], "O2": [0.09, -0.09]}, "list_of_orders": [{"order": "parallel spins on Fe with Cu opposed", "energy_meV_per_magnetic_atom": 0}, {"order": "the ground state's order (spins opposed in none of the Fe–Fe pairs at 4.00 Å, all at 5.57 Å and none at 5.61 Å)", "energy_meV_per_magnetic_atom": 6.1}, {"order": "spins opposed in 1/3 of the Fe–Fe pairs at 4.00 Å, 2/3 at 5.57 Å and 2/3 at 5.61 Å", "energy_meV_per_magnetic_atom": 41}, {"order": "spins opposed in 1/3 of the Fe–Fe pairs at 4.00 Å, 1/3 at 5.57 Å and 2/3 at 5.61 Å", "energy_meV_per_magnetic_atom": 65}, {"order": "spins opposed in all of the Fe–Fe pairs at 4.00 Å, all at 5.57 Å and none at 5.61 Å", "energy_meV_per_magnetic_atom": 131}]}, "ground_state": {"method": "r²SCAN+U", "program": "dft", "energy_above_hull_meV_per_atom": 100}, "notes_on_the_results": {"notes": ["By their coarse meshes of k-points, the list's energies can be several meV off.", "Spins are parallel out to 3.98 Å, and opposed in all of the Fe–Fe pairs at 5.55 Å and in none at 5.60 Å. The spins form (001) layers 2.3 to 4.5 Å apart, two up and two down. The pairs that O bridges at over 140° are Fe–O–Fe at 3.98 Å (180°), all parallel.", "This is the lowest state found from 15 collinear starts. The list's distances and energies, per Fe, are from rougher runs with fewer k-points, on the structure relaxed from parallel spins. With the two compared states relaxed and with the full k-points, this state lies 11.7 meV per Fe below the state whose large Fe spins are parallel. The list leaves out further states, from +111 up.", "The electrons with a U may settle in several states, and this is the lowest that a search found in this cell.", "The crystal comes out as a metal with its U, which suits insulators: a U favours moments, and an order of charges or orbitals that would open a gap can be missed."]}}